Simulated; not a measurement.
{"molecule": "Hf(NH2)4", "what": "How tetraamidohafnium ionises, takes up an electron and breaks into ions, in the gas", "formula": "H8HfN4", "ligands": {"NH2": "amido"}, "about": "Each species is calculated as one molecule in vacuum, in its lowest form found. Molecules are chosen to fill series, and some have never been made.", "series": ["The ions of M(NH2)4, in the gas", "The ions of Hf(NH2)3X, in the gas", "The ions of HfX4, in the gas", "The ions of HfCp₄₋ₙ(NH2)ₙ, in the gas", "The ions of HfF₄₋ₙ(NH2)ₙ, in the gas", "The ions of HfCl₄₋ₙ(NH2)ₙ, in the gas", "The ions of Hf(NH2)ₙ, in the gas", "The ions of Hf(NH2)₄₋ₙ(NMe2)ₙ, in the gas", "Ions by the loss of NH2 from M(NH2)4, in the gas", "Ions by the loss of NH2 from Hf(NH2)3X, in the gas", "Ions by the loss of X from Hf(NH2)3X, in the gas", "Ions by the loss of X from HfX4, in the gas", "Ions by the loss of NH2 from HfCp₄₋ₙ(NH2)ₙ, in the gas", "Ions by the loss of NH2 from HfCl₄₋ₙ(NH2)ₙ, in the gas", "Ions by the loss of NH2 from Hf(NH2)ₙ, in the gas", "Ions by the loss of NH2 from Hf(NH2)₄₋ₙ(NMe2)ₙ, in the gas"], "method": {"program": "PySCF 2.15.1, with density fitting. Our own code converges most of its orbitals, by direct minimisation, moves the atoms, and does some of its sums in a faster order.", "structures": "Relaxed in ωB97X-D3(BJ) and def2-TZVP (def2-SVP on C and H past 12 atoms), with core potentials beyond Kr, and with diffuse s and p functions for an anion. Differences of its forces gave the harmonic vibrations. Hirshfeld's charges and spins rest on spherical, spin-restricted Hartree–Fock atoms in their ground configurations, with fractional fillings.", "search": "A neutral's shapes, conformers and spins were searched with the learned potential OrbMol-v2, and then with DFT. Each ion was relaxed in its likely spins, first in def2-SVP, from the neutral's structure, from forms that the potential proposed and, with up to 8 atoms, from stretched and bent ones. It's the lowest form that any start reached, even if its bonds changed. Other isomers weren't searched for, and may lie lower.", "energies": "Differences of single points on those structures, with all electrons and scalar relativity (X2C), in x2c-TZVPPall with diffuse s, p and d functions (on H, x2c-TZVPall with a diffuse s). Each electronic state is the lowest found in ωB97X-D3(BJ), and the other methods start from it. Open shells are unrestricted, and so is a singlet where that was found to lower it. The main method is ωB97M-V, whose VV10 term is added after convergence, and B2GP-PLYP is a double hybrid. Each species has the spin that is lowest in ωB97M-V, unless all three other functionals put another lower. PBE0, and r²SCAN more so, tend to spread a hole or an extra electron too widely, which makes such ions too stable. An anion counts only if it holds its electron, in ωB97M-V and at its own structure, since the energy of one that doesn't depends on the basis.", "CCSD(T)": "On BHandHLYP's determinant of the same state, in x2c-QZVPPall with diffuse s to f functions (on H, x2c-TZVPPall with diffuse s and p). The empty orbitals are cut to the natural ones with fillings over about 10⁻⁴, and MP2 adds the rest. The valence is correlated, with the outer core of groups 1 to 12 and the filled d shell of groups 13 and 14. It isn't extrapolated to a complete basis.", "shared_terms": "Every method's value includes the same spin–orbit shift, from two-component X2C with Boettger's screening, in a split-valence basis, with 30% exact and 70% non-collinear Slater exchange, whose spin part is scaled where a transition metal's spin would otherwise change. In tests that scaling itself lowered a state by up to 0.14 eV (2% of an ionisation energy), and which states had it isn't recorded. The shift can also miss much of a degenerate level's lowering, which matters most in small radicals of heavy metals. Adiabatic values and thresholds are for 0 K, with the same unscaled zero-point energies. Vertical ones have none. An affinity is positive where the anion lies below the neutral.", "neutrals_whose_search_was_refined_in_PBE0-D3(BJ)_in_dft": ["Hf(NH2)4", "Hf(NH2)3", "NH2"]}, "checks_against_measurements": ["On 24 measured vertical ionisation energies of transition metals' compounds (d⁰ and d¹⁰ halides and oxides, metallocenes and two carbonyls), ωB97M-V is off by a mean of 0.22 eV (2.3%), which passes the limit of 5% that was set beforehand, as do its trends. It had no case like this one, so this counts as unchecked.", "On 23 measured adiabatic ionisation energies of transition metals' compounds (small oxides, carbonyls, Cp compounds and three monofluorides), ωB97M-V is off by a mean of 0.22 eV (2.9%), which passes the limit of 5% that was set beforehand, as do its trends. It had no case like this one, so this counts as unchecked.", "On 16 measured thresholds of dissociative ionisation (of halomethanes, three hydrides and three carbonyls), ωB97M-V is off by a mean of 0.25 eV (2.1%), which passes the limit of 3% that was set beforehand, as do its trends. It had no case like this one, so this counts as unchecked.", "Vertical affinities and the other thresholds have no check of their own."], "check_of_the_search": "120 of these molecules, of up to 25 atoms, were drawn at random and calculated again from other starts, with twice the search. Of 63 main-group ones, 59 kept their ionisation energies and adiabatic affinity within 0.05 eV (about 0.5% of an ionisation energy), and in 1 a value changed by over 0.2 eV or only one search found the ion. Of 57 with a transition metal, 54 kept their ionisation energies and adiabatic affinity within 0.05 eV (about 0.5% of an ionisation energy), and in none a value changed by over 0.2 eV or only one search found the ion.", "check_in_a_second_code": "Psi4 1.11 repeated ωB97M-V's single points for 56 small molecules drawn at random, from its own first guess and with no search for the electronic state. Of 99 adiabatic ionisation energies and affinities, 88 agree within 0.02 eV (about 0.2% of an ionisation energy, or 1% of an affinity), and 9 differ by over 0.1 eV. In 8 of those Psi4's total energies are the higher, as they would be if it stopped in a higher state. The median difference is 0.3 meV. ", "ionisation": {"vertical_ionisation_energy": {"eV": {"ωB97M-V": 9.04, "PBE0-D3(BJ)": 8.51, "r²SCAN-D4": 8.16, "B2GP-PLYP-D3(BJ)": 8.9, "CCSD(T)": 9.06}, "agreement": "They agree on its sign, and span 0.90 eV (10% of ωB97M-V's).", "of_which_eV": {"spin–orbit": -0.03}}, "adiabatic_ionisation_energy": {"eV": {"ωB97M-V": 8.31, "PBE0-D3(BJ)": 8.03, "r²SCAN-D4": 7.88, "B2GP-PLYP-D3(BJ)": 8.26, "CCSD(T)": 8.33}, "agreement": "They agree on its sign, and span 0.45 eV (5% of ωB97M-V's).", "of_which_eV": {"zero-point": 0.02, "spin–orbit": 0.01}}, "the_ion's_relaxation_from_the_neutral's_structure_in_ωB97M-V_eV": -0.78, "the_orbital_that_is_emptied_in_ωB97M-V": {"percent_on": {"N 2p": 94, "Hf 5d": 4}, "rms_radius_Å": 2.0, "without_that_electron_it_is_a": "doublet"}}, "attachment": {"notes": ["At the neutral's structure, Hf(NH2)4⁻ isn't bound in these calculations, so no vertical affinity is given.", "No form of Hf(NH2)4⁻ was found that holds its electron and lies less than 1 eV above Hf(NH2)4, in ωB97X-D3(BJ) and without zero-point energy."]}, "breaking": {"a_threshold_is": "The least energy that an electron has to bring, for two parts at rest in their lowest forms. An ion can appear later than that, since no barrier or rate of breaking is calculated, and attachment happens only at the molecule's resonances, which aren't calculated either. A negative threshold means that the step gives out energy. To break a bond into neutrals or an ion pair, an electron usually has to excite the molecule first, which can take several eV more than the energy given. Only the breaks that are listed were calculated, and another, such as one within a ligand or the loss of H2 or HX, may need less.", "breaks": [{"parts": [{"species": "Hf(NH2)3", "name": "triamidohafnium", "spins": {"Hf(NH2)3": "doublet", "Hf(NH2)3⁺": "singlet", "Hf(NH2)3⁻": "singlet"}, "in_ωB97M-V_eV": {"adiabatic ionisation energy": 5.76, "adiabatic electron affinity": 0.2}}, {"species": "NH2", "name": "amino radical", "spins": {"NH2": "doublet", "NH2⁺": "triplet", "NH2⁻": "singlet"}, "in_ωB97M-V_eV": {"adiabatic ionisation energy": 11.11, "adiabatic electron affinity": 0.67}}], "thresholds": [{"bond dissociation energy at 0 K": "Hf(NH2)4 → Hf(NH2)3 + NH2", "eV": {"ωB97M-V": 4.62, "PBE0-D3(BJ)": 4.41, "r²SCAN-D4": 4.35, "B2GP-PLYP-D3(BJ)": 4.59, "CCSD(T)": 4.55}, "agreement": "They agree on its sign, and span 0.27 eV (6% of ωB97M-V's).", "of_which_eV": {"zero-point": -0.16, "spin–orbit": 0.03}}, {"dissociative ionisation": "e⁻ + Hf(NH2)4 → Hf(NH2)3⁺ + NH2 + 2 e⁻", "eV": {"ωB97M-V": 10.39, "PBE0-D3(BJ)": 10.21, "r²SCAN-D4": 10.18, "B2GP-PLYP-D3(BJ)": 10.37, "CCSD(T)": 10.4}, "agreement": "They agree on its sign, and span 0.22 eV (2% of ωB97M-V's).", "of_which_eV": {"zero-point": -0.07, "spin–orbit": -0.01}, "dissociation_energy_of_Hf(NH2)4⁺_into_these_in_ωB97M-V_eV": 2.08}, {"dissociative ionisation": "e⁻ + Hf(NH2)4 → Hf(NH2)3 + NH2⁺ + 2 e⁻", "eV": {"ωB97M-V": 15.73, "PBE0-D3(BJ)": 15.51, "r²SCAN-D4": 15.43, "B2GP-PLYP-D3(BJ)": 15.67, "CCSD(T)": 15.67}, "agreement": "They agree on its sign, and span 0.30 eV (2% of ωB97M-V's).", "of_which_eV": {"zero-point": -0.22, "spin–orbit": 0.03}, "dissociation_energy_of_Hf(NH2)4⁺_into_these_in_ωB97M-V_eV": 7.42}, {"dissociative attachment": "e⁻ + Hf(NH2)4 → Hf(NH2)3⁻ + NH2", "eV": {"ωB97M-V": 4.42, "PBE0-D3(BJ)": 4.26, "r²SCAN-D4": 4.26, "B2GP-PLYP-D3(BJ)": 4.28, "CCSD(T)": 4.12}, "agreement": "They agree on its sign, and span 0.30 eV (7% of ωB97M-V's).", "of_which_eV": {"zero-point": -0.23, "spin–orbit": 0.02}}, {"dissociative attachment": "e⁻ + Hf(NH2)4 → Hf(NH2)3 + NH2⁻", "eV": {"ωB97M-V": 3.95, "PBE0-D3(BJ)": 3.87, "r²SCAN-D4": 3.81, "B2GP-PLYP-D3(BJ)": 3.95, "CCSD(T)": 3.82}, "agreement": "They agree on its sign, and span 0.14 eV (4% of ωB97M-V's).", "of_which_eV": {"zero-point": -0.17, "spin–orbit": 0.03}}, {"ion pair": "e⁻ + Hf(NH2)4 → Hf(NH2)3⁺ + NH2⁻ + e⁻", "eV": {"ωB97M-V": 9.72, "PBE0-D3(BJ)": 9.67, "r²SCAN-D4": 9.65, "B2GP-PLYP-D3(BJ)": 9.73, "CCSD(T)": 9.68}, "agreement": "They agree on its sign, and span 0.08 eV (1% of ωB97M-V's).", "of_which_eV": {"zero-point": -0.08, "spin–orbit": -0.01}}]}], "notes": ["In ωB97M-V the lowest dissociative ionisation here is e⁻ + Hf(NH2)4 → Hf(NH2)3⁺ + NH2 + 2 e⁻, at 10.39 eV. It's the lowest in the other methods too.", "In ωB97M-V the lowest dissociative attachment here is e⁻ + Hf(NH2)4 → Hf(NH2)3 + NH2⁻, at 3.95 eV. It's the lowest in the other methods too."]}, "structures": [{"species": "Hf(NH2)4", "spin": "singlet", "in_ωB97X-D3(BJ)": {"parts": [{"part": "Hf", "count": 1, "Hirshfeld_charge_e": 0.78}, {"part": "NH2", "count": 4, "distances_Å": {"Hf–N": 2.052}, "Hirshfeld_charge_e": -0.19}], "angles_degrees": {"N–Hf–N": [108, 110]}, "zero_point_energy_eV": 2.647, "atoms_Å": "Hf 0.000 0.000 0.000; N 1.088 0.999 -1.425; H 1.366 0.605 -2.314; H 1.485 1.925 -1.347; N 0.687 -1.931 0.097; H 1.664 -2.194 0.062; H 0.130 -2.775 0.125; N 0.217 0.916 1.824; H -0.282 1.748 2.109; H 0.779 0.597 2.601; N -1.991 0.018 -0.496; H -2.746 -0.155 0.156; H -2.391 0.251 -1.394"}}, {"species": "Hf(NH2)4⁺", "spin": "doublet", "⟨S²⟩_in_ωB97M-V": 0.76, "starts_relaxed": {"by the learned potential": 34, "by DFT": 2}, "in_ωB97X-D3(BJ)": {"parts": [{"part": "Hf", "count": 1, "Hirshfeld_charge_e": 0.92, "Hirshfeld_spin": -0.02}, {"part": "NH2", "count": 2, "distances_Å": {"Hf–N": 2.005}, "Hirshfeld_charge_e": -0.09, "Hirshfeld_spin": 0.01}, {"part": "NH2", "count": 1, "distances_Å": {"Hf–N": 2.22}, "Hirshfeld_charge_e": 0.29, "Hirshfeld_spin": 0.82}, {"part": "NH2", "count": 1, "distances_Å": {"Hf–N": 2.029}, "Hirshfeld_charge_e": -0.03, "Hirshfeld_spin": 0.18}], "angles_degrees": {"N–Hf–N": [88, 106, 117, 118]}, "zero_point_energy_eV": 2.668, "atoms_Å": "Hf 0.000 0.000 0.000; N 1.218 0.790 -1.383; H 0.982 0.967 -2.355; H 2.155 1.149 -1.229; N 0.696 -2.087 0.295; H 1.666 -2.405 0.227; H 0.128 -2.859 0.651; N 0.465 0.368 1.941; H 1.356 0.710 2.291; H -0.160 0.280 2.737; N -1.950 -0.131 -0.449; H -2.713 -0.260 0.208; H -2.361 -0.013 -1.370"}}], "run_times": ["ωB97X-D3(BJ) relaxations of a neutral species, with its vibrations, and its single points in four functionals and with spin–orbit coupling, and its ions at that structure, its Hartree–Fock orbitals and its dipole in small fields, in PySCF (13 atoms): 516 s on 8 vCPUs (Intel Xeon).", "CCSD(T) in a quadruple-zeta basis, in PySCF, 9 runs (10 to 13 atoms): 115 to 1,692 s each on 16 vCPUs (AMD EPYC).", "search over the ions' shapes, conformers and spins, with the learned potential OrbMol-v2, 3 runs (3 to 13 atoms): 16 to 72 s each on 4 vCPUs (AMD EPYC).", "ωB97X-D3(BJ) relaxations of a cation, with its vibrations, and its single points in four functionals and with spin–orbit coupling, in PySCF (13 atoms): 505 s on 8 vCPUs (AMD EPYC).", "ωB97X-D3(BJ) relaxations of an anion, in PySCF (13 atoms): 283 s on 8 vCPUs (AMD EPYC).", "ωB97X-D3(BJ) relaxations of a neutral species, with its vibrations, and its single points in four functionals and with spin–orbit coupling, and its ions at that structure, its Hartree–Fock orbitals and its dipole in small fields, in PySCF, 2 runs (3 to 10 atoms): 36 to 1,112 s each on 4 vCPUs (AMD EPYC, Intel Xeon).", "ωB97X-D3(BJ) relaxations of a cation, with its vibrations, and its single points in four functionals and with spin–orbit coupling, in PySCF, 2 runs (3 to 10 atoms): 22 to 587 s each on 4 vCPUs (AMD EPYC).", "ωB97X-D3(BJ) relaxations of an anion, with its vibrations, and its single points in four functionals and with spin–orbit coupling, in PySCF, 2 runs (3 to 10 atoms): 26 to 929 s each on 4 vCPUs (AMD EPYC).", "CCSD(T) in a quadruple-zeta basis, in PySCF, 3 runs (3 atoms): 9 to 10 s each on 4 vCPUs (AMD EPYC)."]}